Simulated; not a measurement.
{"formula": "Sc4FeRu", "space_group": "P4/mmm", "property": "magnetocrystalline anisotropy and orbital moments", "method": {"name": "r²SCAN with spin–orbit coupling, in the projected form, by second variation, summed by tetrahedra", "program": "dft", "known_error": "On 20 ferromagnetic metals in our tests, given their measured structures and orders, it had the measured easy direction for 16 and the anisotropy constant within a factor of two for 10, but another order can reverse its sign. r²SCAN has no unique form for spins that can tilt. On 60 random magnets with small cells, in the DFT code but with smearing, older PAW data and coarser k-meshes, the spin–orbit part in its multicollinear form, which we trust less, differed from the projected form's by a median of 21%, and had the other sign for 6. In the projected form, second variation came within 10% of self-consistent runs for 56 of the 58 of those that had both."}, "notes": ["The anisotropy is for 0 K, and includes the dipolar energy. We haven't tested the orbital moments against measurements.", "An element's sites are numbered as they come in the structure.", "The remaining notes are on the crystal's structure and ground state.", "r²SCAN puts the magnetic metals Cr, Fe and Co too low in energy beside many of their compounds, so one that has been made can seem unstable, most of all where that element is among its competing phases.", "r²SCAN can give a metal moments that are too large, or that the real one lacks, and can choose the wrong order."], "caution": "The crystal's structure or ground state is in some doubt; see the notes after the results.", "structure": {"cell": {"a": 3.232, "c": 11.248}, "sites": [["Sc", "2g", 0, 0, 0.3654], ["Sc", "2h", 0.5, 0.5, 0.1319], ["Fe", "1a", 0, 0, 0], ["Ru", "1d", 0.5, 0.5, 0.5]], "relaxed_in": "r²SCAN", "starting_structure": "a calculated one from the Alexandria database"}, "values": {"anisotropy_constant_MJ_per_m3": 0.057, "anisotropy_energy_meV_per_magnetic_atom": 0.042, "easy_axis": "c", "direction_is_clear_of_the_k_point_error": true, "orbital_moments_μB": {"spins along c": {"Sc1": -0.001, "Sc2": -0.005, "Fe": 0.045}, "spins along a": {"Sc1": -0.002, "Sc2": -0.003, "Fe": 0.047}}}, "ground_state": {"method": "r²SCAN", "program": "dft", "energy_above_hull_meV_per_atom": 61, "magnetic_order": "antiferromagnetic", "kind_of_order_is_decided_in_this_method": false}, "notes_on_the_results": {"notes": ["In the calculated order, spins are parallel out to 10.22 Å, and opposed in all of the Fe–Fe pairs at 11.25 Å and in none at 11.65 Å. The real crystal's pattern can be another.", "Spin–orbit coupling is added to the collinear state by second variation. In r²SCAN the spin moments within atomic spheres are Sc2 ±0.28, Fe ±1.88 μB.", "The easy axis is c. Spins at right angles to it, along a, cost 0.042 meV per magnetic atom more, so K = 0.057 MJ/m³, to within about 0.002 from the k-points and how they are summed.", "In meV per magnetic atom, the energy along a less that along c is made of +0.054 from spin–orbit coupling in second variation with smearing, +0.004 from removing the smearing and −0.016 from the dipolar fields between the atoms (without a sample's shape). Half the change in each element's spin–orbit energy is Sc +0.015, Fe +0.023, Ru +0.019. That splits what two elements cause together equally between them, and would add up to the first part if second order were exact.", "Orbital moments are means over a site's atoms, projected on orthogonalised (Löwdin) atomic orbitals, in second variation, and positive where parallel to the atom's spin.", "The dipolar part is summed over the spin density of the run without spin–orbit coupling. It leaves out each atom's field on itself, taking an atom to be all the points that lie nearest to it. With touching spheres as the atoms, it would be −0.014 meV per magnetic atom, in place of −0.016.", "In its projected form, r²SCAN sees the spin density only along the direction that is being tested, so a tilt of the spins away from that direction has no exchange field.", "The finest k-mesh has 1,296 points. The directions' energies are summed on it by tetrahedra, which have no smearing but converge more slowly with the k-mesh. The density, the spin and orbital moments and the elements' shares have a Gaussian smearing of 0.1 eV. The PAW data and the cutoff, of 561 eV, are the defaults of the DFT code.", "The remaining notes are on the crystal's structure and ground state.", "The magnetic order is undecided, since the lowest states are too close to rank with confidence."]}, "run_times": {"this_property": ["r²SCAN single point (12 atoms, 162 k-points, spin-polarised): 42 s on 4 vCPUs (Intel Xeon).", "NumPy and SciPy, dipolar sum over the spin density: 11 s on 4 vCPUs (Intel Xeon).", "r²SCAN single point with force-theorem magnetic anisotropy, continued from the converged state, 2 runs (12 atoms, 162 k-points, spin-polarised): 1.8 min and 5.1 min (1,296-point k-mesh for the non-self-consistent bands) on 4 vCPUs (Intel Xeon).", "Together these used 31 vCPU-minutes."]}}